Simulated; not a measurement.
{"formula": "Ba2ErRuO6", "space_group": "Fm-3m", "property": "orbital make-up of the electronic states", "method": {"name": "r²SCAN, with Löwdin's projections of the states", "program": "our DFT code", "known_error": "In our tests on 61 crystals, our DFT code and VASP agreed within 0.05 eV on a centre and 1 point on a share nine times in ten, but another choice of orbitals often changes a share by 10 to 60% of itself, and typically moves a centre by 0.1 eV, or by 0.3 for an early metal's d and 0.7 for a metal's p."}, "notes": ["Our DFT code projects the states on free atoms' orbitals, made orthogonal by Löwdin's method, and our own script averages over energy, so counts and shares are approximate.", "A shell's centre is the mean energy of the middle 80% of its filled states, over all its element's atoms, and its marks are the means around their 10% and 90% points. Its count includes its share of the bonds, so a formally empty shell has one too.", "What a shell has below the lowest energy that is counted, as in the 2s bands of N, O and F, is left out, so its count can be short.", "Energies are from the valence-band top, and states are counted down to −12 eV, or −17 for Ba 5p. A shell may have gaps between its marks, so its centre is a mean and needn't be a level. Weight in a distant band can pull a mark far out, and the centre too.", "The shares of the highest filled and the lowest empty state are means over any states that are degenerate with them. Those within 0.3 eV can differ, since a flatter band nearby can outweigh that state.", "The rest of the states lies in shells that aren't named, such as most elements' outer s, or in no orbital, as between the atoms. Most metals' empty p shells aren't projected on, so their neighbours' counts and shares take in part of that weight.", "The empty d shell of Ba is projected on for the shares, and not for the counts.", "The d shells of Ba and Er are wide enough to take in part of the neighbours' states, so their weight in the filled states can be too high.", "These states are calculated without spin–orbit coupling, which would split Ba 5p.", "The remaining notes are on the crystal's structure and ground state.", "Er is calculated as trivalent, with its 4f electrons held in the core, so their moment and levels are left out. Its PAW file is pslibrary's, regenerated with an added f projector that was set by agreement with VASP.", "r²SCAN can choose the wrong magnetic order, or give one to a crystal that really has none."], "caution": "The crystal's structure or ground state is in some doubt; see the notes after the results.", "values": {"filled_shells": {"Ba 5p": {"electrons_per_atom": 5.9, "centre_eV": -11.3, "lower_mark_eV": -11.5, "upper_mark_eV": -10.4}, "Er 5d": {"electrons_per_atom": 1.4, "centre_eV": -3.27, "lower_mark_eV": -7.5, "upper_mark_eV": -1.4}, "Ru 4d": {"electrons_per_atom": 5.5, "centre_eV": -4.21, "lower_mark_eV": -5.7, "upper_mark_eV": -0.4}, "O 2p": {"electrons_per_atom": 5.0, "centre_eV": -2.57, "lower_mark_eV": -5.1, "upper_mark_eV": -1.0}}, "shares_within_0.3_eV_of_the_valence_band_top_percent": {"O 2p": 55, "Ru 4d": 38, "Ba 5d": 3, "Er 5d": 1, "the rest": 3}, "shares_within_0.3_eV_of_the_conduction_band_bottom_percent": {"Ru 4d": 64, "O 2p": 20, "Er 5d": 10, "Ba 5d": 4, "the rest": 2}, "shares_of_the_highest_filled_state_percent": {"O 2p": 57, "Ru 4d": 38, "Ba 5d": 3, "the rest": 2}, "shares_of_the_lowest_empty_state_percent": {"Ru 4d": 66, "O 2p": 14, "Er 5d": 13, "Ba 5d": 4, "the rest": 2}}, "structure": {"cell": {"a": 8.313}, "sites": [["Ba", "8c", 0.25, 0.25, 0.25], ["Er", "4a", 0, 0, 0], ["Ru", "4b", 0.5, 0.5, 0.5], ["O", "24e", 0.2645, 0, 0]], "relaxed_in": "r²SCAN", "starting_structure": "a calculated one from the Materials Project"}, "ground_state": {"method": "r²SCAN", "program": "our DFT code", "energy_above_hull_meV_per_atom": 0, "magnetic_order_without_4f_moments": "antiferromagnetic"}, "notes_on_the_results": {"notes": ["The highest energy at which Ba 5p holds most of the states is −11.07 eV, and the next band begins 5.00 eV above that.", "The remaining notes are on the crystal's structure and ground state.", "Without a U, the gap in r²SCAN of a compound with moments on an open d shell can be several times too narrow.", "The ground state leaves out spin–orbit coupling, which is strong on Ru, and can change or remove the moments, and with them the order and any gap."]}, "run_times": {"this_property": ["Our DFT code, r²SCAN single point with density of states, 2 runs (20 atoms, 100 k-points, 700-point k-mesh for the density of states, spin-polarised): 48 to 49 s each on 16 vCPUs (AMD EPYC).", "Of these, the runs added for the analysis of the shells (methods run: r²SCAN) used 13 vCPU-minutes.", "Of these, the runs added for the analysis of the band edges (methods run: r²SCAN) used 13 vCPU-minutes.", "A calculation may also rest on runs that weren't added for it."]}}